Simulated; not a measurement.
{"formula": "Ba2Pd4Ga3Ge", "space_group": "P-4m2", "property": "relaxed structure and formation energy", "method": {"name": "r²SCAN", "program": "dft", "known_error": "On alloys and other crystals with few anions or none in our tests, it missed measured formation enthalpies by 0.05 eV per atom and volumes by 1.5% on average. Its competing phases and elements may have used any of our builds. Put on one zero, their energies agreed within 0.13 meV per atom in nine of ten, but about one magnetic run in fifty ended in another state."}, "notes": ["A learned potential took the relaxation's first steps, and DFT finished it. No distortion of lower symmetry was looked for, except any that an order of spins or orbitals brings, so the crystal may be unstable against one.", "The hull is built from a list of measured and predicted phases of these elements, in the same method. Most of those were relaxed by a learned potential and then loosely by DFT, which in a few left the potential's cell as it was.", "In our tests the cohesive energies of 22 transition metals missed by 0.4 eV per atom on average, and a compound carries its elements' errors in proportion.", "The states at the Fermi level are averaged over about 0.1 eV.", "A label such as Pd1 counts that element's sites, in the structure's order.", "Our list of phases has no other structure of this formula, so none was compared."], "structure": {"cell": {"a": 4.535, "c": 10.32}, "sites": [["Ba", "2g", 0, 0.5, 0.2488], ["Pd", "1a", 0, 0, 0], ["Pd", "1b", 0.5, 0.5, 0], ["Pd", "2g", 0, 0.5, 0.6229], ["Ga", "1c", 0.5, 0.5, 0.5], ["Ga", "2g", 0, 0.5, 0.8837], ["Ge", "1d", 0, 0, 0.5]], "relaxed_in": "r²SCAN", "before_relaxation": {"source": "a calculated one from the Alexandria database", "space_group": "P-4m2", "cell": {"a": 4.588, "c": 10.339}, "sites": [["Ba", "2g", 0, 0.5, 0.2483], ["Pd", "1a", 0, 0, 0], ["Pd", "1b", 0.5, 0.5, 0], ["Pd", "2g", 0, 0.5, 0.622], ["Ga", "1c", 0.5, 0.5, 0.5], ["Ga", "2g", 0, 0.5, 0.8819], ["Ge", "1d", 0, 0, 0.5]]}}, "values": {"formation_energy_eV_per_atom": -0.689, "energy_above_hull_meV_per_atom": 62, "cohesive_energy_eV_per_atom": 3.98, "band_gap_eV": 0.0, "states_at_fermi_level_per_eV_per_atom": 0.53, "unenhanced_sommerfeld_coefficient_mJ_per_K2_per_mol_of_atoms": 1.26, "density_g_per_cm3": 7.68, "volume_Å3_per_atom": 21.22, "magnetic_order": "none", "dimensions_of_bonding": 3, "is_polar": false, "nearest_neighbours_Å": {"Pd–Ga": 2.57, "Pd–Ge": 2.6, "Ba–Pd": 3.43}, "neighbours": {"Ba": "8 Pd (4 at 3.43 and 4 at 3.47 Å), 7 Ga (2 at 3.44, 4 at 3.49 and 1 at 3.77 Å) and 2 Ge at 3.44 Å", "Pd1 and Pd2": "4 Ga at 2.57 Å, 4 Pd at 3.21 Å and 4 Ba at 3.43 Å", "Pd3": "3 Ga (2 at 2.60 and 1 at 2.69 Å), 2 Ge at 2.60 Å and 4 Ba at 3.47 Å", "Ga1": "4 Pd at 2.60 Å, 4 Ge at 3.21 Å and 4 Ba at 3.44 Å", "Ga2": "5 Pd (4 at 2.57 and 1 at 2.69 Å) and 5 Ba (4 at 3.49 and 1 at 3.77 Å)", "Ge": "4 Pd at 2.60 Å, 4 Ga at 3.21 Å and 4 Ba at 3.44 Å"}, "lowest_mixture_of_other_formulas": [{"formula": "BaPd3Ga2", "space_group": "Imma", "share_of_atoms": 0.514, "formation_energy_eV_per_atom": -0.776, "structure_is_from": "our own calculations"}, {"formula": "BaPdGe", "space_group": "P2_13", "share_of_atoms": 0.214, "formation_energy_eV_per_atom": -0.822, "structure_is_by_analogy": true}, {"formula": "PdGa", "space_group": "P2_13", "share_of_atoms": 0.143, "formation_energy_eV_per_atom": -0.656, "structure_is_from": "the Materials Project"}, {"formula": "Ba3Ga4Ge2", "space_group": "C2/m", "share_of_atoms": 0.129, "formation_energy_eV_per_atom": -0.644, "structure_is_from": "Alexandria"}], "energy_above_that_mixture_meV_per_atom": 62}, "notes_on_the_results": {"notes": ["The formation energy is relative to bcc Ba, fcc Pd (ferromagnetic in r²SCAN, unlike the real metal; the moments lower that metal by about 10 meV per Pd atom), α-Ga and diamond Ge.", "No lower state came from starting with parallel spins."]}, "run_times": {"relaxation_and_ground_state": ["The learned potential PET-MAD, first guess at the structure, which DFT may not use (10 atoms): 12 s on 4 vCPUs (AMD EPYC).", "r²SCAN single point, 5 runs (10 atoms): from 13 s (144 k-points, light settings) to 34 s (432 k-points) on 4 vCPUs (AMD EPYC), summing to 2.0 min.", "r²SCAN relaxation (10 atoms, 192 k-points, 5 steps): 16 s on 16 vCPUs (AMD EPYC).", "r²SCAN single point with band energies (10 atoms, 216 k-points, bands at 121 k-points): 21 s on 16 vCPUs (AMD EPYC).", "Together these used 19 vCPU-minutes."]}}